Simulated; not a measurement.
{"formula": "ZnIn2F4", "space_group": "I4/mmm", "property": "band gap", "method": {"name": "HSE06, without phonons or spin–orbit coupling, but for the values that name the coupling", "program": "dft", "known_error": "In our tests on 31 oxides and halides of Zn, Cd, Ga, In, Ge, Sn or Sb, HSE06's gap was nearly always narrower than the measured one, by 0.55 eV on average."}, "notes": ["HSE06's band edges were sought on its k-mesh, at points where the ground state's bands lie at or near their edges, and where its own levels pointed to a narrower gap. So a place that symmetry doesn't fix is usually taken from those bands, and is only rough.", "Coordinates of k are in the reciprocal axes of the conventional cell."], "structure": {"cell": {"a": 4.061, "c": 14.239}, "sites": [["Zn", "2a", 0, 0, 0], ["In", "4e", 0, 0, 0.3526], ["F", "4c", 0, 0.5, 0], ["F", "4e", 0, 0, 0.1398]], "relaxed_in": "r²SCAN", "starting_structure": "a calculated one from the Alexandria database"}, "values": {"band_gap_eV": 3.42, "gap_type": "indirect", "valence_top_at": "near k = (0.4, 0, 0)", "conduction_bottom_at": "near k = (0.44, 0, 1)", "least_direct_gap_eV": 3.53, "least_direct_gap_at": "near k = (0.44, 0, 1)", "band_gap_with_spin_orbit_eV": 3.4}, "ground_state": {"method": "r²SCAN", "program": "dft", "energy_above_hull_meV_per_atom": 107, "band_gap_eV": 2.86, "magnetic_order": "none"}, "notes_on_the_results": {"notes": ["At their nearest, the two edges' k-points lie 0.25 Å⁻¹ apart.", "The gap with spin–orbit coupling is HSE06's, less the 0.02 eV that the coupling takes from the gap in r²SCAN on this structure."]}, "run_times": {"this_property": ["HSE06 single point with band energies (7 atoms, 72 k-points, bands at 3 k-points): 14 s on 16 vCPUs (Intel Xeon).", "r²SCAN+SOC single point with band energies (7 atoms, 72 k-points, with a search for the band edges over many further k-points): 5 s on 16 vCPUs (AMD EPYC).", "Together these used 5.1 vCPU-minutes.", "Of these, the runs added for a study of the band edges with spin–orbit coupling (methods run: r²SCAN+SOC) used 80 vCPU-seconds.", "A calculation may also rest on runs that weren't added for it."]}}